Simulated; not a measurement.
{"formula": "Rb2NaZrOF5", "space_group": "I4mm", "property": "relaxed structure and formation energy", "method": {"name": "r²SCAN", "program": "dft", "known_error": "On oxides and halides in our tests, it missed measured formation enthalpies by 0.07 eV per atom and volumes by 1% on average. Its competing phases and elements may have used any of our builds. Put on one zero, their energies agreed within 0.13 meV per atom in nine of ten, but about one magnetic run in fifty ended in another state."}, "notes": ["A learned potential took the relaxation's first steps, and DFT finished it. No distortion of lower symmetry was looked for, except any that an order of spins or orbitals brings, so the crystal may be unstable against one.", "The hull is built from a list of measured and predicted phases of these elements, in the same method. Most of those were relaxed by a learned potential and then loosely by DFT, which in a few left the potential's cell as it was.", "In our tests the cohesive energies of 22 transition metals missed by 0.4 eV per atom on average, and a compound carries its elements' errors in proportion.", "A label such as F1 counts that element's sites, in the structure's order.", "Our list of phases has no other structure of this formula, so none was compared.", "The gap of a halide in r²SCAN is typically 25 to 35% too narrow, by our tests."], "structure": {"cell": {"a": 6.135, "c": 8.763}, "sites": [["Rb", "4b", 0, 0.5, 0], ["Na", "2a", 0, 0, 0.2393], ["Zr", "2a", 0, 0, 0.7622], ["O", "2a", 0, 0, 0.9738], ["F", "2a", 0, 0, 0.5087], ["F", "8c", 0.2372, 0.2372, 0.7382]], "relaxed_in": "r²SCAN", "before_relaxation": {"source": "a calculated one from the Alexandria database", "space_group": "I4mm", "cell": {"a": 6.252, "c": 8.949}, "sites": [["Rb", "4b", 0, 0.5, 0], ["Na", "2a", 0, 0, 0.2377], ["Zr", "2a", 0, 0, 0.7615], ["O", "2a", 0, 0, 0.9728], ["F", "2a", 0, 0, 0.5089], ["F", "8c", 0.2359, 0.2359, 0.738]]}}, "values": {"formation_energy_eV_per_atom": -3.374, "energy_above_hull_meV_per_atom": 11, "cohesive_energy_eV_per_atom": 4.92, "band_gap_eV": 5.69, "gap_is_direct": true, "least_direct_gap_eV": 5.69, "density_g_per_cm3": 3.99, "volume_Å3_per_atom": 16.49, "magnetic_order": "none", "dimensions_of_bonding": 3, "is_polar": true, "nearest_neighbours_Å": {"Zr–O": 1.85, "Zr–F": 2.07, "Na–F": 2.28, "Rb–F": 3.01}, "neighbours": {"Rb": "10 F (4 at 3.01, 2 at 3.07 and 4 at 3.16 Å) and 2 O at 3.08 Å [RbF₁₀O₂ cuboctahedron]", "Na": "5 F (4 at 2.28 and 1 at 2.36 Å) and 1 O at 2.33 Å [NaF₅O octahedron]", "Zr": "1 O at 1.85 Å and 5 F (4 at 2.07 and 1 at 2.22 Å) [ZrOF₅ octahedron, uneven bonds, angles 84 to 96°]", "O": "1 Zr at 1.85 Å, 1 Na at 2.33 Å and 4 Rb at 3.08 Å", "F1": "1 Zr at 2.22 Å, 1 Na at 2.36 Å and 4 Rb at 3.07 Å", "F2": "1 Zr at 2.07 Å, 1 Na at 2.28 Å and 4 Rb (2 at 3.01 and 2 at 3.16 Å)"}, "shortest_distances_of_other_pairs_Å": {"Rb–Zr": 3.71, "Rb–Na": 3.72}, "lowest_mixture_of_other_formulas": [{"formula": "Rb3ZrF7", "space_group": "Cm", "share_of_atoms": 0.55, "formation_energy_eV_per_atom": -3.538, "structure_is_by_analogy": true}, {"formula": "NaF", "space_group": "Fm-3m", "share_of_atoms": 0.2, "formation_energy_eV_per_atom": -2.951, "structure_is_from": "the Materials Project"}, {"formula": "ZrO2", "space_group": "P2_1/c", "share_of_atoms": 0.15, "formation_energy_eV_per_atom": -3.742, "structure_is_from": "the Materials Project"}, {"formula": "RbF", "space_group": "Fm-3m", "share_of_atoms": 0.1, "formation_energy_eV_per_atom": -2.87, "structure_is_from": "the Materials Project"}], "energy_above_that_mixture_meV_per_atom": 11}, "notes_on_the_results": {"notes": ["Through its 1 O and 5 F, Na shares corners with 6 Zr. Through its 1 O and 5 F, Zr shares corners with 6 Na. That count leaves out Rb.", "The formation energy is relative to bcc Rb, bcc Na, ω-Zr (lower in r²SCAN than its usual form), O₂ molecules and F₂ molecules.", "No moments survive from a start with parallel spins.", "The band gap is direct, at Γ."]}, "run_times": {"relaxation_and_ground_state": ["The learned potential PET-MAD, first guess at the structure, which DFT may not use (10 atoms): 15 s on 4 vCPUs (Intel Xeon).", "r²SCAN single point, 2 runs (10 atoms): 8 s (6×6×6 k-mesh) and 13 s (75 k-points, spin-polarised) on 4 vCPUs (Intel Xeon).", "r²SCAN relaxation (10 atoms, 75 k-points, 5 steps): 13 s on 4 vCPUs (Intel Xeon).", "r²SCAN single point with band energies, 2 runs (10 atoms, 75 k-points): 6 s (bands at 3 k-points) and 20 s (bands at 59 k-points) on 4 vCPUs (Intel Xeon).", "Together these used 5.0 vCPU-minutes."]}}